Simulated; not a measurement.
{"formula": "Er10Ru10C19", "space_group": "Cm", "property": "orbital make-up of the electronic states", "method": {"name": "r²SCAN, with Löwdin's projections of the states", "program": "our DFT code", "known_error": "In our tests on 61 crystals, our DFT code and VASP agreed within 0.05 eV on a centre and 1 point on a share nine times in ten, but another choice of orbitals often changes a share by 10 to 60% of itself, and typically moves a centre by 0.1 eV, or by 0.3 for an early metal's d and 0.7 for a metal's p."}, "notes": ["Our DFT code projects the states on free atoms' orbitals, made orthogonal by Löwdin's method, and our own script averages over energy, so counts and shares are approximate.", "A shell's centre is the mean energy of the middle 80% of its filled states, over all its element's atoms, and its marks are the means around their 10% and 90% points. Its count includes its share of the bonds, so a formally empty shell has one too.", "Energies are from the Fermi level, and states are counted down to −12 eV, or −17 for Er 5d and C 2p. A shell may have gaps between its marks, so its centre is a mean and needn't be a level. Weight in a distant band can pull a mark far out, and the centre too.", "Densities of states are of both spins, and are converged to about 5%, except beside narrow peaks and in dips. Those at the Fermi level are averaged over about 0.1 eV, so beside a steep edge they take in its tail.", "The rest of the states lies in shells that aren't named, such as most elements' outer s, or in no orbital, as between the atoms. Most metals' empty p shells aren't projected on, so their neighbours' counts and shares take in part of that weight.", "The d shell of Er is wide enough to take in part of the neighbours' states, so its weight in the filled states and at the Fermi level can be too high.", "The remaining notes are on the crystal's structure and ground state.", "Er is calculated as trivalent, with its 4f electrons held in the core, so their moment and levels are left out. Its PAW file is pslibrary's, regenerated with an added f projector that was set by agreement with VASP."], "structure": {"cell": {"a": 14.576, "b": 7.187, "c": 9.984, "beta": 111.42}, "sites": [["Er", "2a", 0, 0, 0], ["Er", "2a", 0.017, 0, 0.3915], ["Er", "2a", 0.143, 0, 0.7756], ["Er", "2a", 0.2552, 0, 0.225], ["Er", "2a", 0.3231, 0, 0.6229], ["Er", "2a", 0.4782, 0, 0.9999], ["Er", "2a", 0.5113, 0, 0.3753], ["Er", "2a", 0.6269, 0, 0.7497], ["Er", "2a", 0.7517, 0, 0.2495], ["Er", "2a", 0.8226, 0, 0.6107], ["Ru", "4b", 0.177, 0.2421, 0.4063], ["Ru", "4b", 0.1782, 0.2836, 1.0001], ["Ru", "4b", 0.3108, 0.2878, 0.854], ["Ru", "4b", 0.3839, 0.2875, 0.1462], ["Ru", "4b", 0.4735, 0.2525, 0.5942], ["C", "2a", 0.7887, 0, 0], ["C", "4b", 0.0358, 0.2501, 0.8349], ["C", "4b", 0.0391, 0.2473, 0.2069], ["C", "4b", 0.1085, 0.2473, 0.5667], ["C", "4b", 0.1184, 0.2498, 0.1651], ["C", "4b", 0.2072, 0.2524, 0.6418], ["C", "4b", 0.2909, 0.1027, 1.0001], ["C", "4b", 0.3251, 0.24, 0.4332], ["C", "4b", 0.3863, 0.251, 0.3584], ["C", "4b", 0.4355, 0.2523, 0.7933]], "relaxed_in": "r²SCAN", "starting_structure": "a measured one from the Crystallography Open Database"}, "values": {"filled_shells": {"Er 5d": {"electrons_per_atom": 2.0, "centre_eV": -3.79, "lower_mark_eV": -10.4, "upper_mark_eV": -0.9}, "Ru 4d": {"electrons_per_atom": 7.1, "centre_eV": -2.65, "lower_mark_eV": -6.2, "upper_mark_eV": -0.7}, "C 2p": {"electrons_per_atom": 3.2, "centre_eV": -5.28, "lower_mark_eV": -9.8, "upper_mark_eV": -1.7}}, "states_at_the_fermi_level_per_eV_per_atom": 0.34, "mean_states_per_eV_per_atom_in_ranges_from_the_fermi_level": {"−1.5 to 0 eV": 0.53, "−0.3 to 0 eV": 0.32, "0 to 0.3 eV": 0.2, "0 to 1.5 eV": 0.23}, "shares_at_the_fermi_level_percent": {"Ru 4d": 58, "C 2p": 21, "Er 5d": 16, "the rest": 5}, "states_at_the_fermi_level_per_eV_per_atom_of_its_element": {"Er 5d": 0.21, "Ru 4d": 0.77, "C 2p": 0.15}}, "ground_state": {"method": "r²SCAN", "program": "our DFT code", "energy_above_hull_meV_per_atom": 0, "magnetic_order_without_4f_moments": "none"}, "notes_on_the_results": {"notes": ["Within 1.5 eV of the Fermi level the density of states, per eV and atom and averaged over about 0.1 eV, is highest (0.77) at −1.40 eV. Within 1.5 eV of the Fermi level it is lowest (0.069) at +0.35 eV."]}, "run_times": {"this_property": ["Our DFT code, r²SCAN single point with density of states (39 atoms, 144 k-points, 847-point k-mesh for the density of states): 12 min on 16 vCPUs (AMD EPYC)."]}}